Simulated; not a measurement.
{"title": "The resistivity that dilute Nb adds to TiSi2", "method": "Plane-wave PAW DFT in our DFT code, at 570 eV with a Fermi–Dirac smearing of 0.1 eV. In a small cell of 96 sites, r²SCAN relaxed each defect from one or more shaken starts with no symmetry, and the lowest end was searched for lower electronic and magnetic states in each functional but LAK, which is run without spin, and only where r²SCAN finds no moment. A moment that gains under 0.01 eV is dropped. That form, and up to two within 0.2 eV of it, were then relaxed with their symmetry held in a large cell of 192 sites at the crystal's own lattice, which chose between them. The resistivity is that of a lone defect in the infinite metal, to all orders in the large cell's self-consistent potential (on 3×3×3 k-points), and is averaged over its equivalent sites and orientations. One at.% is one defect for each 100 of the crystal's atoms. PBEsol, RPBE and LAK take the same structure, scaled to their own volume of the crystal. It's the cold, dilute limit, with no phonons, clusters or Kondo effect, and with no spin–orbit coupling unless that is named.", "our tests": "In our r²SCAN tests on about ten symmetric defects in six good metals, a denser mesh or a smearing of 0.04 eV changed the resistivity by at most 2%, and a cell of half the size by at most 4% (or 5% for one very weak scatterer). On 28 impurities' places, about twice as many fresh starts of the same kinds found nothing lower by more than about 0.01 eV, but other kinds of start often did. The functionals' spread is no bound on the error. Where H, B, C, N, O, F, P, S, Cl or Ar stands for a host atom, it was also searched from farther off that site. That found a lower form or pair at about one site in five, as their records say. Other guests had that search only in a few roomy hosts. About 600 of the searched sites also had a wider search in VASP, which led to a still lower form or pair at about 4% of them, so some of the rest probably have one too.", "lab check": "This method passed its lab check on elemental metals. The main method differed from the measured residual resistivities of 67 solutes and vacancies, in 12 elemental metals, by 30% on average, where our limit for passing is 35%. The 6 vacancies were off by a factor of 1.6 on average (5 too high), and the 12 solutes in cobalt by a factor of 1.6 on average (11 too low). The worst was a magnetic solute, too low by a factor of 4.9 in r²SCAN, but within a quarter in three other functionals. The main method differed from 6 less certain values, among them Ru's only two, by a factor of 2.3 on average. We found no measurement for Rh, Ir or a compound.", "host": {"formula": "TiSi2", "structure": "C54", "space group": "Fddd (70)", "a, b and c in r²SCAN, Å": [4.779, 8.229, 8.523]}, "defects": [{"defect": "Nb on the Ti site", "the added resistivity in the dilute limit, in µΩ·cm per at.%, as a mean over directions": {"r²SCAN": 1.88, "PBEsol": 1.84, "RPBE": 1.92, "LAK": 1.87}, "the methods' range, as % of their mean": 4, "that resistivity along each axis, in r²SCAN": {"a": 1.81, "b": 1.78, "c": 2.06}, "that resistivity from the small cell, in r²SCAN": {"relaxed": 1.89, "with the host's atoms left on their sites": 2.19}, "the relaxed defect, in r²SCAN": {"nearest atoms' distances from it, Å (and those of their sites in the perfect crystal)": ["4 Si at 2.58 (2.55)", "4 Si at 2.76 (2.74)", "2 Si at 2.80 (2.78)", "4 Ti at 3.19 (3.19)"], "largest move of a host atom, Å": 0.04, "swelling of the crystal at a fixed number of sites, Å³, from the stress": 1.8, "Bader charge, e": 0.85, "host atoms' median Bader charges, e": {"Ti": 1.25, "Si": -0.63}}, "search": {"starts": 1}}, {"defect": "Nb on the Si site", "the added resistivity in the dilute limit, in µΩ·cm per at.%, as a mean over directions": {"r²SCAN": 29.9, "PBEsol": 30.6, "RPBE": 30.2, "LAK": 29.1}, "the methods' range, as % of their mean": 5, "that resistivity along each axis, in r²SCAN": {"a": 28.8, "b": 29.8, "c": 31.1}, "that resistivity from the small cell, in r²SCAN": {"relaxed": 29.8, "with the host's atoms left on their sites": 29.0}, "the relaxed defect, in r²SCAN": {"nearest atoms' distances from it, Å (and those of their sites in the perfect crystal)": ["2 Ti at 2.61 (2.50)", "2 Si at 2.65 (2.57)", "2 Si at 2.71 (2.70)", "1 Ti at 2.71 (2.59)", "1 Si at 2.80 (2.87)", "2 Ti at 2.86 (2.84)", "2 Si at 3.00 (3.07)"], "largest move of a host atom, Å": 0.12, "distance from the site's middle, Å": 0.19, "swelling of the crystal at a fixed number of sites, Å³, from the stress": 8.7, "Bader charge, e": 0.44, "host atoms' median Bader charges, e": {"Ti": 1.25, "Si": -0.63}}, "search": {"starts": 1}, "doubts": ["Some of these results are doubtful; see the notes after them."], "notes_on_the_results": {"doubts": ["In r²SCAN it lies 0.7 eV above two separate defects, Nb on the Ti site and Ti on the Si site, so it's probably only metastable against parting into those."]}}], "where it sits": {"about": "Each place's energy over the lowest one's, in eV, with any host atom that it replaces returned to the crystal. Vibrations are left out, and this doesn't say how much dissolves. The energies depend on the host's chemical potentials, and are given at the two outer bounds, where one of its own point defects costs nothing. A compound that forms a second phase first can stop an eV or more short of either. A functional is left out if those defects lack it, or if in it they would form by themselves. A place that is lowest at both bounds is lowest at any composition, and otherwise these don't settle it.", "at the bound that is rich in Ti": {"on the Ti site": {"r²SCAN": 0.0, "PBEsol": 0.0, "RPBE": 0.0}, "on the Si site": {"r²SCAN": 0.7, "PBEsol": 0.65, "RPBE": 0.66}}, "at the bound that is rich in Si": {"on the Ti site": {"r²SCAN": 0.0, "PBEsol": 0.0, "RPBE": 0.0}, "on the Si site": {"r²SCAN": 6.19, "PBEsol": 5.94, "RPBE": 5.71}}, "halfway between those": {"on the Ti site": {"r²SCAN": 0.0, "PBEsol": 0.0, "RPBE": 0.0}, "on the Si site": {"r²SCAN": 3.44, "PBEsol": 3.3, "RPBE": 3.19}}}, "series": ["The resistivity of Nb in place of an atom in conductors for wiring", "The resistivity of foreign atoms on the Ti site of TiSi2", "The resistivity of foreign atoms on the Si site of TiSi2"], "structures, in r²SCAN": {"crystal": {"primitive vectors, Å": [[2.3894, 4.1146, 0.0], [-2.3894, 4.1146, 0.0], [2.3894, 0.0, 4.2614]], "atoms, Å": ["Ti 1.1947 6.172 2.1307", "Ti 0 4.1146 0", "Si 1.1947 0.7206 2.1307", "Si 1.1947 3.394 2.1307", "Si 0 1.3367 0", "Si 0 6.8926 0"], "supercell, in primitive vectors": [[2, 0, 2], [-4, 2, 2], [2, -4, -2]]}, "Nb on the Ti site": {"place in the crystal, Å": [1.195, 6.172, 2.131], "nearest atoms, from there": ["Nb 0 0 0", "Si 1.215 -0.75 -2.15", "Si -1.215 0.75 -2.15", "Si 1.215 0.75 2.15", "Si -1.215 -0.75 2.15", "Si 2.409 -1.345 0.002", "Si 2.409 1.345 -0.002", "Si -2.409 -1.345 -0.002", "Si -2.409 1.345 0.002", "Si 0 2.797 0", "Si 0 -2.797 0", "Ti 1.193 2.056 -2.13", "Ti -1.193 -2.056 -2.13", "Ti 1.193 -2.056 2.13", "Ti -1.193 2.056 2.13", "Si -1.197 3.396 -2.134", "Si 1.197 3.396 2.134", "Si -1.197 -3.396 2.134", "Si 1.197 -3.396 -2.134", "Si -3.586 -0.716 -2.132", "Si -3.586 0.716 2.132", "Si 3.586 0.716 -2.132", "Si 3.586 -0.716 2.132", "Si -0.005 -1.338 -4.265", "Si 0.005 1.338 -4.265", "Si 0.005 -1.338 4.265", "Si -0.005 1.338 4.265"]}, "Nb on the Si site": {"place in the crystal, Å": [1.195, 0.721, 2.131], "nearest atoms, from there": ["Nb 0 -0.192 0", "Si -1.197 0.669 -2.2", "Si 1.197 0.669 2.2", "Si 0 2.61 0", "Ti -1.24 -0.716 2.236", "Ti 1.24 -0.716 -2.236", "Ti 2.419 1.331 0.018", "Ti -2.419 1.331 -0.018", "Si 2.398 -1.456 -0.057", "Si -2.398 -1.456 0.057", "Ti 0 -2.903 0", "Si -1.142 -2.007 -2.103", "Si 1.142 -2.007 2.103", "Si -1.168 2.005 2.118", "Si 1.168 2.005 -2.118", "Ti -1.194 3.41 -2.14", "Ti 1.194 3.41 2.14", "Ti 3.581 -0.726 2.128", "Ti -3.581 -0.726 -2.128", "Si -3.597 0.613 2.149", "Si 3.597 0.613 -2.149", "Si -1.22 -3.529 2.161", "Si 1.22 -3.529 -2.161", "Ti -0.011 1.354 4.304", "Ti 0.011 1.354 -4.304", "Si 0.006 -1.437 4.3", "Si -0.006 -1.437 -4.3"]}}, "run_times": ["r²SCAN relaxation of the perfect crystal in our DFT code (6 atoms): 26 s on 8 vCPUs (AMD EPYC).", "r²SCAN relaxations from several starts, without symmetry, in our DFT code, 2 runs (96 atoms): 789 to 1,182 s each on 16 vCPUs (Intel Xeon, Intel Xeon 6975P-C).", "r²SCAN search for lower electronic states in our DFT code, 2 runs (96 atoms): 355 to 398 s each on 16 vCPUs (AMD EPYC).", "PBEsol stresses of the perfect crystal, for its volume, in our DFT code (6 atoms): 46 s on 8 vCPUs (AMD EPYC).", "PBEsol search for lower electronic states in our DFT code, 2 runs (96 atoms): 213 to 359 s each on 16 vCPUs (AMD EPYC, Intel Xeon).", "RPBE stresses of the perfect crystal, for its volume, in our DFT code (6 atoms): 32 s on 8 vCPUs (AMD EPYC).", "RPBE search for lower electronic states in our DFT code, 2 runs (96 atoms): 313 to 435 s each on 16 vCPUs (Intel Xeon, Intel Xeon 6975P-C).", "r²SCAN relaxation in our DFT code, 2 runs (192 atoms): 300 to 481 s each on 16 vCPUs (AMD EPYC, Intel Xeon).", "r²SCAN residual resistivity in our DFT code, 6 runs (96 to 192 atoms): 126 to 860 s each on 16 vCPUs (AMD EPYC, AMD EPYC 9755, Intel Xeon, Intel Xeon 6975P-C).", "PBEsol residual resistivity in our DFT code, 2 runs (192 atoms): 215 to 396 s each on 16 vCPUs (AMD EPYC, Intel Xeon 6975P-C).", "RPBE residual resistivity in our DFT code, 2 runs (192 atoms): 236 to 444 s each on 16 vCPUs (AMD EPYC, Intel Xeon 6975P-C).", "LAK stresses of the perfect crystal, for its volume, in our DFT code (6 atoms): 49 s on 8 vCPUs (AMD EPYC).", "LAK residual resistivity in our DFT code, 2 runs (192 atoms): 297 to 764 s each on 16 vCPUs (AMD EPYC, Intel Xeon Platinum 8488C).", "r²SCAN single point on the perfect supercell in our DFT code, 2 runs (96 to 192 atoms): 23 to 41 s each on 16 vCPUs (AMD EPYC).", "PBEsol single point on the perfect supercell in our DFT code (192 atoms): 27 s on 16 vCPUs (AMD EPYC).", "RPBE single point on the perfect supercell in our DFT code (192 atoms): 26 s on 16 vCPUs (AMD EPYC).", "r²SCAN stresses of the perfect crystal, for its volume, in our DFT code (6 atoms): 47 s on 8 vCPUs (AMD EPYC)."]}